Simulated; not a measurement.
{"formula": "CaLa3Pt2", "space_group": "Pmc2_1", "property": "plasma frequency and Fermi velocity", "method": {"name": "r²SCAN", "program": "The DFT code and BoltzTraP2 26.3.1", "known_error": "In our tests on 28 metals, its plasma frequencies missed the measured ones by 13% in the median and were mostly too high, most of all in the magnets Fe and FeSn, at 1.7 and 2.6 times the measured."}, "notes": ["BoltzTraP2 interpolated the bands from 720 irreducible k-points. The sums over the Fermi surface are at 300 K, without spin–orbit coupling. The plasma frequency is Drude's, unscreened. All electrons are taken to have one mean free path λ, which isn't calculated. Correlations that make electrons heavier are left out."], "values": {"plasma_frequency_eV": 2.25, "rms_fermi_velocity_1e5_m_per_s": 2.48, "resistivity_times_mean_free_path_1e-16_ohm_m2": 26.4, "lowest_plasma_frequency_eV": 1.41, "highest_plasma_frequency_eV": 3.03, "resistivity_times_mean_free_path_along_best_axis_1e-16_ohm_m2": 15.8, "resistivity_times_mean_free_path_along_worst_axis_1e-16_ohm_m2": 53.2}, "structure": {"cell": {"a": 4.999, "b": 9.147, "c": 7.505}, "sites": [["Ca", "2a", 0, 0.0863, 0], ["La", "2a", 0, 0.3373, 0.3607], ["La", "2b", 0.5, 0.1573, 0.6505], ["La", "2b", 0.5, 0.4102, 0.0027], ["Pt", "2a", 0, 0.3394, 0.753], ["Pt", "2b", 0.5, 0.1687, 0.2517]], "relaxed_in": "r²SCAN", "starting_structure": "a calculated one from the Alexandria database"}, "ground_state": {"method": "r²SCAN", "program": "dft", "energy_above_hull_meV_per_atom": 27, "magnetic_order": "none"}, "notes_on_the_results": {"notes": ["The plasma frequency is 3.03 eV along a, 2.00 along c and 1.41 along b, with a root mean square of 2.25. On their own k-mesh, these sums have 0.90 states per eV and atom at the Fermi level.", "The resistivity times λ is 15.8 × 10⁻¹⁶ Ω m² along a, 31.9 along c and 53.2 along b, with a harmonic mean of 26.4."]}, "run_times": {"this_property": ["r²SCAN single point with band energies, 7 runs (12 atoms, 144 k-points): from 20 s (bands at 52 k-points) to 98 s (bands at 720 k-points) on 16 vCPUs (AMD EPYC), summing to 6.1 min.", "BoltzTraP2, band interpolation and Boltzmann transport, 4 runs (12 atoms, 10 bands): from 2 s (117 irreducible k-points) to 5 s (720 irreducible k-points) on 4 vCPUs (AMD EPYC), summing to 13 s.", "Together these used 98 vCPU-minutes."]}}